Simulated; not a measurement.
{"formula": "ScZrFe2", "space_group": "P4/mmm", "property": "plasma frequency and Fermi velocity", "method": {"name": "r²SCAN", "program": "The DFT code and BoltzTraP2 26.3.1", "known_error": "In our tests on 28 metals, its plasma frequencies missed the measured ones by 13% in the median and were mostly too high, most of all in the magnets Fe and FeSn, at 1.7 and 2.6 times the measured."}, "notes": ["BoltzTraP2 interpolated the bands from 264 irreducible k-points. The sums over the Fermi surface are at 300 K, without spin–orbit coupling. The plasma frequency is Drude's, unscreened. All electrons are taken to have one mean free path λ, which isn't calculated. Correlations that make electrons heavier are left out.", "These are the figures of the magnetic order that is given, and can change much with that order.", "The remaining notes are on the crystal's structure and ground state.", "r²SCAN puts the magnetic metals Cr, Fe and Co too low in energy beside many of their compounds, so one that has been made can seem unstable, most of all where that element is among its competing phases.", "r²SCAN can give a metal moments that are too large, or that the real one lacks, and can choose the wrong order."], "caution": "The crystal's structure or ground state is in some doubt; see the notes after the results.", "values": {"plasma_frequency_eV": 4.97, "rms_fermi_velocity_1e5_m_per_s": 3.81, "resistivity_times_mean_free_path_1e-16_ohm_m2": 8.55, "lowest_plasma_frequency_eV": 4.76, "highest_plasma_frequency_eV": 5.08, "resistivity_times_mean_free_path_along_best_axis_1e-16_ohm_m2": 7.89, "resistivity_times_mean_free_path_along_worst_axis_1e-16_ohm_m2": 10.3, "spin_polarisation_of_current_percent": 24}, "structure": {"cell": {"a": 3.287, "c": 6.318}, "sites": [["Sc", "1a", 0, 0, 0], ["Zr", "1b", 0, 0, 0.5], ["Fe", "2h", 0.5, 0.5, 0.2678]], "relaxed_in": "r²SCAN", "starting_structure": "a calculated one from the Alexandria database"}, "ground_state": {"method": "r²SCAN", "program": "dft", "energy_above_hull_meV_per_atom": 203, "magnetic_order": "ferrimagnetic", "kind_of_order_is_decided_in_this_method": false}, "notes_on_the_results": {"notes": ["The plasma frequency is 5.08 eV in the ab plane and 4.76 along c, with a root mean square of 4.97.", "The resistivity times λ is 7.89 × 10⁻¹⁶ Ω m² in the ab plane and 10.3 along c, with a harmonic mean of 8.55.", "The mean plasma frequency is 3.92 eV for the majority spin and 3.07 eV for the minority spin, which add in squares. In these sums the two spins have 0.27 and 0.84 states per eV and atom, with root-mean-square velocities of 6.05 and 2.70 × 10⁵ m/s. With one relaxation time, the current's spin polarisation is 24%, in favour of the majority spin.", "The remaining notes are on the crystal's structure and ground state.", "The magnetic order is undecided, since the lowest states are too close to rank with confidence."]}, "run_times": {"this_property": ["r²SCAN single point with band energies, 3 runs (4 atoms, 3,072 k-points, spin-polarised): from 15 s (bands at 108 k-points) to 22 s (bands at 320 k-points) on 16 vCPUs (Intel Xeon), summing to 55 s.", "BoltzTraP2, band interpolation and Boltzmann transport, 2 runs (4 atoms, 11 bands): 20 s (264 irreducible k-points) and 21 s (108 irreducible k-points) on 4 vCPUs (Intel Xeon).", "Together these used 17 vCPU-minutes."]}}